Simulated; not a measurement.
{"formula": "PuB6", "space_group": "Pm-3m", "property": "surface energy and work function", "of": {"face": "(1 1 0)", "termination": "half a plane of PuB2, with 2 B at 0.87 Å beneath it as cut"}, "method": {"name": "r²SCAN on a slab", "program": "dft", "known_error": "In our r²SCAN tests on four faces of Fe and Ni, work functions were 0.25 to 1.0 eV too low, and Fe's mean surface energy matched measurement; other magnets' are untested."}, "notes": ["The slab was started in the crystal's magnetic order, and no other was tried at the face.", "Its f electrons can settle in other orbitals than the crystal's, which isn't checked directly. In our tests that moved a metal's surface energy by about 0.1 J/m², and made an oxide's far too high.", "The surface stress is rough: in our test on one face of a metal, it went from 0.8 to 1.9 N/m with the mesh and the thickness.", "The moments are sizes, for each element's outermost atoms, however deep those lie. Each is within a sphere whose radius is about 0.4 of its atom's shortest bond, so a change in that bond at the face changes the value by that alone.", "The cut leaves half of one plane on each side, and a face that ends in a whole plane can have very different values.", "The cut breaks 50.1 Pu–B (3.02 Å) and 25.1 B–B (1.75 Å) bonds per nm², for the two new faces together.", "The slab is bare and stoichiometric. A learned potential (PET-OMat) chose its cut and starting positions, from which r²SCAN relaxed it. A reconstruction may have been missed, and no other thickness was tried.", "The values leave out spin–orbit coupling.", "The remaining notes are on the crystal's structure and ground state.", "A partly filled 5f shell has several states in r²SCAN, and a calculation can end in one that is up to 0.1 eV per atom above the lowest, with another gap and another ranking of the magnetic orders. In our tests, r²SCAN's volumes for metals with moments on plutonium ran from 6% too small to 10% too large.", "The ground state's moments on plutonium are the spins alone, without the orbital moments that spin–orbit coupling brings. The real moments on plutonium, and their order, may be quite different, and in many such metals they vanish.", "DFT can miss strong correlation in the 5f bands of plutonium, so the real states at the Fermi level may be quite different.", "r²SCAN can give a metal moments that are too large, or that the real one lacks, and can choose the wrong order."], "structure": {"cell": {"a": 4.113}, "sites": [["Pu", "1a", 0, 0, 0], ["B", "6f", 0.1993, 0.5, 0.5]], "relaxed_in": "r²SCAN", "starting_structure": "a measured one from the Crystallography Open Database", "slab": {"atoms": 56, "thickness_A": 11.6, "surface_cell": {"a": 5.81, "b": 8.23, "gamma": 90.0}}}, "values": {"surface_energy_J_per_m2": 2.02, "work_function_eV": 3.82, "tensile_surface_stress_averaged_over_directions_N_per_m": 1.6, "outer_atoms_move_out_from_slab_middle_A": {"B": -0.07, "Pu": -0.36}, "moment_within_spheres_of_topmost_atoms_μB": {"Pu": 4.72}, "their_moment_within_spheres_in_the_crystal_μB": {"Pu": 5.1}}, "ground_state": {"method": "r²SCAN", "program": "dft", "energy_above_hull_meV_per_atom": 0, "magnetic_order": "antiferromagnetic"}, "notes_on_the_results": {"notes": ["The remaining notes are on the crystal's structure and ground state.", "Spin–orbit coupling takes the ground state's density of states at the Fermi level from 0.36 to 0.21 per eV per atom."]}, "run_times": {"this_property": ["The learned potential PET-OMat, first guess at the structure, which DFT may not use (14 atoms): 12 s on 4 vCPUs (AMD EPYC).", "The learned potential PET-OMat, screening and relaxations of candidate slabs, 4 runs: from 62 s (at most 96 atoms, 1 face) to 3.4 min (at most 200 atoms, 2 faces) on 16 vCPUs (AMD EPYC), summing to 8.8 min.", "r²SCAN relaxation in a fixed cell, 3 runs (spin-polarised, cell with vacuum): from 3.7 min (28 atoms, 81 k-points, 7 steps) to 23 min (70 atoms, 28 k-points, 5 steps) on 16 vCPUs (AMD EPYC), summing to 35 min.", "r²SCAN relaxation in a fixed cell (56 atoms, 35 k-points, spin-polarised, cell with vacuum, 5 steps): 37 min on 32 vCPUs (AMD EPYC).", "r²SCAN single point, with its SCF unconverged (70 atoms, 60 k-points, spin-polarised, cell with vacuum): 17 min on 16 vCPUs (AMD EPYC).", "r²SCAN single point (70 atoms, 60 k-points, spin-polarised, cell with vacuum): 32 min on 32 vCPUs (Intel Xeon).", "r²SCAN single point, 7 runs (spin-polarised): from 19 s (14 atoms, 1,568 k-points) to 12 min (56 atoms, 70 k-points, cell with vacuum) on 16 vCPUs (AMD EPYC), summing to 22 min.", "r²SCAN relaxation in a fixed cell, with its SCF unconverged (56 atoms, 35 k-points, spin-polarised, cell with vacuum): 12 min on 16 vCPUs (AMD EPYC).", "Together these used 62 vCPU-hours.", "These runs were for 4 cuts of its faces together."]}}